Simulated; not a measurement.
{"material": "amorphous Si₆₃Al₂₁Y₁₀B₆ oxynitride with 46% N", "family": "silicate glasses and oxynitrides", "design": {"base": "Si", "second": "Y", "second_percent": 10, "third": "B", "third_percent": 6, "fourth": "Al", "fourth_percent": 21, "nitrogen": 46}, "nominal_atomic_percent": {"Al": 8.48, "B": 2.42, "N": 27.42, "O": 32.19, "Si": 25.45, "Y": 4.04}, "method": "One cell of this glass, which learned potentials quenched from the melt and DFT then relaxed. One cell's values scatter about the glass's. Springs kept the hot anions from pairing. So fast a quench leaves more disorder than a real glass has, and the composition may really crystallise or unmix. VASP then calculated the cells in r²SCAN+rVV10 at one k-point, without spin. A cell counts as relaxed if no force is over 0.15 eV/Å. A learned potential proposes how the ions follow a strain or a field, and directions in which it slides are pinned. That can leave one cell's modulus a fifth too high. The moduli are Voigt's averages, an upper bound. Neighbours are counted within 1.32 times the cation's usual distance to its three nearest anions, and their means are over the cations. The mean bond length averages each kind of bond's median. The formation energy is from the elements' crystals and molecules, whose runs had their own cutoff and k-meshes, with no correction. The electrons' responses are plain r²SCAN's. The spectrum is of independent electrons on a finer mesh, with the empty bands raised by HSE06's shift. Tauc's line is fitted where α is 30,000 to 200,000 per cm, and no gap is given where it ends well below the cells' lowest transitions. The index is at 633 nm, from ε∞ in a finite field, with that spectrum's dispersion.", "check_against_measurements": {"summary": "Against measurements on dense films and bulk glasses of oxides and oxynitrides, this method's mean error, and its root-mean-square error in a change, were: density 1% low and 5% (45 cases); Young's modulus 18% low and 21% (29 cases); index 1% high and 3% (34 cases); dielectric constant κ 3% low and 37% (76 cases); Tauc gap 13% low and 23% (31 cases, and 1 with no value). Over amorphous materials of all sorts, they were 1% high and 2% for 50 bond lengths, and 1% high and 13% for 53 coordination numbers. No formation energy or thermal conductivity was compared.", "properties": {"density": {"bar": "met", "least_change_taken_as_resolved": "12%"}, "Young's modulus": {"bar": "missed, with an error in a change of 21% (23% among films), against a bar of 11% and 64% for predicting no change", "least_change_taken_as_resolved": "26%"}, "refractive index": {"bar": "missed, with an error in a change of 4.1% among films, against a bar of 3.5% and 19% for predicting no change", "least_change_taken_as_resolved": "7%"}, "dielectric constant κ": {"bar": "missed, with an error in a change of 37% (45% among films), against a bar of 15% and 90% for predicting no change", "least_change_taken_as_resolved": "45%"}, "Tauc gap": {"bar": "missed, with an error in a change of 23%, against a bar of 9% and 39% for predicting no change", "least_change_taken_as_resolved": "26%"}, "mean bond length": {"bar": "missed, with an error in a change of 2.7% among films, against a bar of 2% and 22% for predicting no change", "least_change_taken_as_resolved": "4%"}, "mean coordination number": {"bar": "missed, with an error in a change of 13% (15% among films), against a bar of 10% and 69% for predicting no change", "least_change_taken_as_resolved": "17%"}}}, "caution": "Some of these results are doubtful; see the notes after them.", "atoms_in_the_cell": {"Al": 8, "B": 3, "N": 27, "O": 32, "Si": 25, "Y": 4}, "density_g_per_cm3": 2.937, "youngs_modulus_gpa": 128.813, "mean_coordination": 4.125, "mean_bond_length_angstrom": 1.825, "formation_energy_ev_per_atom": -2.148, "static_dielectric_constant": 8.019, "refractive_index": 1.78, "tauc_gap_ev": 4.959, "bulk_modulus_gpa": 93.378, "shear_modulus_gpa": 50.71, "electronic_dielectric_constant": 3.097, "hse06_gap_between_levels_at_gamma_ev": 4.339, "failures": [], "structure_from_the_learned_potential": {"cubic_cell_side_angstrom": 10.766, "positions_angstrom": {"Al": [[6.531, 8.695, 5.536], [1.706, 8.451, 3.809], [8.225, 10.236, 9.419], [0.569, 3.266, 2.178], [3.7, 8.997, 7.629], [8.958, 1.968, 3.454], [1.966, 0.822, 7.741], [1.591, 0.529, 2.559]], "B": [[9.5, 8.761, 0.11], [1.321, 4.769, 0.207], [7.508, 8.238, 8.003]], "N": [[1.992, 2.835, 8.31], [7.154, 1.902, 3.698], [7.142, 8.492, 9.251], [1.365, 2.126, 3.368], [2.718, 5.256, 0.015], [0.24, 5.764, 0.614], [5.635, 1.622, 1.061], [9.91, 9.674, 10.022], [5.779, 1.704, 8.998], [1.404, 0.967, 5.977], [9.494, 3.266, 2.362], [7.868, 8.281, 6.738], [8.002, 0.218, 7.739], [9.459, 6.136, 2.901], [7.488, 0.394, 0.021], [3.556, 8.722, 3.456], [1.585, 3.829, 5.659], [3.387, 1.873, 10.354], [1.027, 3.339, 0.301], [1.03, 0.728, 9.363], [7.991, 5.433, 0.837], [3.401, 0.445, 2.122], [5.965, 1.564, 6.171], [3.634, 0.03, 8.033], [8.954, 7.816, 0.824], [7.492, 10.181, 5.11], [10.256, 9.736, 6.2]], "O": [[6.35, 5.878, 9.368], [7.676, 2.981, 7.64], [1.986, 8.84, 7.254], [0.976, 7.707, 5.163], [5.493, 7.449, 0.513], [3.567, 2.333, 4.957], [3.603, 6.481, 5.053], [7.423, 3.334, 10.281], [4.783, 8.614, 6.086], [7.185, 4.67, 3.082], [4.908, 10.247, 10.39], [5.274, 4.439, 0.31], [1.206, 4.864, 2.84], [8.963, 5.298, 7.029], [4.46, 7.829, 8.832], [5.114, 0.042, 4.242], [5.496, 3.869, 4.772], [10.481, 7.482, 7.538], [3.634, 3.303, 1.942], [9.305, 6.146, 9.369], [1.275, 7.458, 2.433], [9.794, 0.921, 4.469], [4.002, 5.87, 2.293], [4.501, 3.766, 7.077], [5.784, 9.711, 2.038], [0.672, 5.116, 8.006], [8.281, 3.652, 5.2], [1.769, 9.043, 10.662], [10.213, 3.007, 7.081], [6.009, 7.66, 4.175], [1.032, 10.104, 3.833], [0.58, 0.262, 1.189]], "Si": [[0.225, 0.104, 5.147], [4.385, 7.769, 4.637], [1.643, 2.214, 9.912], [6.805, 4.812, 10.55], [4.826, 2.801, 5.878], [3.886, 4.746, 1.168], [6.69, 1.912, 10.485], [9.418, 6.258, 0.198], [6.968, 3.517, 4.215], [6.5, 0.732, 4.749], [5.802, 7.463, 9.682], [10.083, 6.003, 7.964], [0.735, 10.291, 10.5], [0.592, 8.402, 6.561], [6.011, 10.712, 0.768], [1.863, 2.289, 4.994], [0.286, 6.141, 2.343], [8.803, 3.712, 6.748], [6.875, 1.55, 7.622], [3.959, 1.819, 1.248], [4.398, 10.147, 2.973], [8.687, 4.737, 2.355], [4.369, 0.683, 9.361], [0.966, 3.692, 7.206], [8.558, 9.954, 6.439]], "Y": [[3.004, 7.597, 0.797], [7.132, 7.261, 2.165], [3.919, 3.886, 9.026], [3.069, 4.686, 4.137]]}}, "structure_relaxed_by_dft": {"cubic_cell_side_angstrom": 10.748, "positions_angstrom": {"Al": [[6.52, 8.686, 5.535], [1.693, 8.433, 3.799], [8.212, 10.214, 9.401], [0.564, 3.26, 2.165], [3.688, 8.985, 7.627], [8.942, 1.966, 3.45], [1.968, 0.823, 7.719], [1.571, 0.525, 2.551]], "B": [[9.479, 8.744, 0.118], [1.322, 4.77, 0.192], [7.505, 8.206, 7.983]], "N": [[1.999, 2.834, 8.289], [7.134, 1.908, 3.669], [7.13, 8.475, 9.227], [1.347, 2.122, 3.361], [2.728, 5.244, 0.006], [0.247, 5.769, 0.601], [5.623, 1.61, 1.068], [9.892, 9.636, 9.981], [5.767, 1.705, 8.99], [1.41, 0.96, 5.961], [9.476, 3.257, 2.354], [7.865, 8.265, 6.717], [7.983, 0.217, 7.724], [9.466, 6.121, 2.899], [7.474, 0.381, 0.028], [3.539, 8.714, 3.483], [1.581, 3.828, 5.648], [3.378, 1.865, 10.345], [1.029, 3.337, 0.297], [1.022, 0.73, 9.335], [7.99, 5.423, 0.832], [3.382, 0.441, 2.122], [5.958, 1.568, 6.158], [3.63, 0.035, 8.023], [8.936, 7.812, 0.85], [7.483, 10.166, 5.087], [10.242, 9.714, 6.186]], "O": [[6.328, 5.854, 9.343], [7.663, 2.984, 7.638], [1.987, 8.822, 7.232], [0.964, 7.679, 5.149], [5.51, 7.428, 0.519], [3.557, 2.341, 4.935], [3.594, 6.465, 5.073], [7.424, 3.32, 10.272], [4.772, 8.608, 6.099], [7.179, 4.695, 3.083], [4.888, 10.217, 10.393], [5.285, 4.422, 0.329], [1.222, 4.853, 2.817], [8.95, 5.294, 7.008], [4.439, 7.817, 8.834], [5.099, 0.051, 4.241], [5.478, 3.872, 4.752], [10.468, 7.476, 7.54], [3.629, 3.304, 1.949], [9.266, 6.149, 9.35], [1.294, 7.452, 2.411], [9.761, 0.921, 4.479], [4.019, 5.872, 2.292], [4.496, 3.775, 7.056], [5.769, 9.683, 2.054], [0.661, 5.107, 8.007], [8.26, 3.638, 5.19], [1.769, 9.032, 10.625], [10.197, 3.0, 7.066], [5.986, 7.644, 4.186], [1.012, 10.081, 3.818], [0.571, 0.257, 1.176]], "Si": [[0.222, 0.103, 5.137], [4.368, 7.76, 4.657], [1.638, 2.213, 9.892], [6.808, 4.801, 10.532], [4.816, 2.797, 5.859], [3.888, 4.744, 1.167], [6.683, 1.902, 10.481], [9.405, 6.264, 0.197], [6.949, 3.521, 4.193], [6.493, 0.737, 4.73], [5.799, 7.448, 9.663], [10.059, 6.0, 7.954], [0.718, 10.273, 10.464], [0.59, 8.385, 6.547], [6.003, 10.684, 0.781], [1.852, 2.288, 4.982], [0.303, 6.135, 2.331], [8.787, 3.707, 6.736], [6.862, 1.55, 7.612], [3.948, 1.815, 1.256], [4.376, 10.131, 2.981], [8.686, 4.731, 2.353], [4.358, 0.673, 9.358], [0.966, 3.692, 7.194], [8.545, 9.939, 6.42]], "Y": [[3.021, 7.596, 0.755], [7.112, 7.234, 2.201], [3.943, 3.869, 9.006], [3.071, 4.68, 4.127]]}}, "notes_on_the_results": {"known_limit": "Over the 6 cells of amorphous Si₆₃Al₂₁Y₁₀B₆ oxynitride with 46% N, 4 of the 15 B atoms have only two neighbours. The learned potential's fast quench often leaves such atoms, so boron's coordination here, and the properties that depend on it, needn't be a real glass's."}, "run_times": ["melt and quench on the learned potential PET-MAD-S 1.6 (with VASP's single points, to correct its pressure), 6 runs (99 to 104 atoms): 4,970 to 6,312 s each on 4 vCPUs (AMD EPYC).", "r²SCAN+rVV10 relaxation in VASP, 6 runs (99 to 104 atoms): 220 to 510 s each on 16 vCPUs (AMD EPYC, Intel Xeon).", "r²SCAN response to a field in VASP, 4 runs (99 to 104 atoms): 779 to 1,923 s each on 16 vCPUs (AMD EPYC, Intel Xeon).", "r²SCAN+rVV10 force constants in VASP, 4 runs (99 to 104 atoms): 449 to 936 s each on 16 vCPUs (AMD EPYC).", "r²SCAN+rVV10 elastic constants in VASP, 6 runs (99 to 104 atoms): 577 to 1,090 s each on 16 vCPUs (AMD EPYC, Intel Xeon).", "HSE06 levels in VASP, 4 runs (99 to 104 atoms): 141 to 313 s each on 16 vCPUs (AMD EPYC).", "r²SCAN optical spectrum in VASP, 4 runs (99 to 104 atoms): 543 to 1,032 s each on 16 vCPUs (AMD EPYC)."]}